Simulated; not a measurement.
{"formula": "Fe2GeS4", "space_group": "Pnma", "property": "lattice thermal conductivity", "of": {"temperature_K": 600}, "method": {"name": "the phonons' Boltzmann equation with three-phonon, four-phonon and isotope scattering but none by spins, and wave-like tunnelling between branches, on forces from r²SCAN", "program": "The DFT code, phono3py 4.13 and FourPhonon 1.3, with our own scripts for the force constants", "known_error": "In our test of r²SCAN near 300 K on 7 crystals with such strongly damped phonons, it was typically a factor of 1.4 from the measured value, and mostly too low. None of those was a metal or a magnet, or held hydrogen."}, "notes": ["The conductivity is a mean over directions, for the perfect lattice as it is at 0 K, whether or not that survives to this temperature.", "The force constants were fitted to the forces in 50 randomly displaced supercells, with Born charges found by perturbation theory with PBEsol+U, on the crystal as relaxed in that, with a U of 3.5 eV on Fe.", "The forces are those of the antiferromagnetic state that was calculated, at 0 K. Heat that the spins carry is left out, and so is their scattering of phonons. That scattering would lower the lattice's part, above all where the spins are disordered. In our test at 300 K, MnF₂, MnO and MnTe, and NiO and Fe₂O₃ with a U, came out at 0.7 to 1.4 times their measured conductivities, but Cr₂O₃ at 3.4 times.", "The strongest bonds set the cubic forces' share, which says little of a loosely held atom.", "The carriers' medians are weighted by the heat that each mode carries, and that of the free path needn't be the product of the other two. These medians follow whichever modes still carry the heat, so more scattering can raise them.", "Branches are counted from the lowest at each wavevector.", "The phonons' mesh has 189 wavevectors, and a listed mode's share of the heat is that of all its equivalent wavevectors together. The modes nearest Γ also stand for the longer waves that the mesh misses, so their shares, and those of the lowest frequencies, depend on the mesh.", "Tunnelling between branches is in the conductivity, and is left out of the shares of the heat and of the medians.", "An element's sites are numbered in the order in which the structure lists them.", "The heat capacity and the diffusivity too are the vibrations' alone.", "Wavevectors q are in the reciprocal axes of the conventional cell.", "The remaining notes are on the crystal's structure and ground state.", "A real form can lie above another if it is made at high pressure or temperature. DFT can also misrank two forms, as r²SCAN puts rutile above anatase, and hcp Co above bcc.", "r²SCAN's large moments can open a gap in a chalcogenide or pnictide of Fe, Co or Ni that is really a metal, as FeSe is, though a real gap may also be over twice as wide.", "r²SCAN can choose the wrong magnetic order, or give one to a crystal that really has none."], "caution": "Some of these results are doubtful; see the notes after them.", "structure": {"cell": {"a": 12.36, "b": 7.164, "c": 5.915}, "sites": [["Fe", "4a", 0, 0, 0], ["Fe", "4c", 0.2274, 0.25, 0.4912], ["Ge", "4c", 0.4119, 0.25, 0.9199], ["S", "4c", 0.0756, 0.25, 0.7444], ["S", "4c", 0.4072, 0.25, 0.2948], ["S", "8d", 0.1664, 0.5061, 0.2498]], "relaxed_in": "r²SCAN", "starting_structure": "a measured one from the Crystallography Open Database"}, "values": {"conductivity_W_per_m_K": 1.3, "conductivity_by_axis_W_per_m_K": {"a": 0.94, "b": 1.3, "c": 1.6}, "isotopically_pure_conductivity_W_per_m_K": 1.3, "conductivity_in_100_nm_grains_W_per_m_K": 1.1, "conductivity_by_axis_within_one_100_nm_grain_W_per_m_K": {"a": 0.84, "b": 1.1, "c": 1.4}, "frequency_below_which_heat_is_carried_in_100_nm_grains_cm-1": {"50%": 55, "90%": 127}, "percent_of_heat_by_the_lowest_three_branches_in_100_nm_grains": 58, "lattice_thermal_diffusivity_mm2_per_s": 0.59, "isochoric_heat_capacity_MJ_per_m3_K": 2.16, "heat_carriers": {"median_free_path_nm": 10, "median_speed_km_per_s": 2.7, "median_lifetime_ps": 3.1, "percent_of_heat_capacity_that_carries_half_the_heat": 0.63}, "frequency_below_which_heat_is_carried_cm-1": {"50%": 48, "90%": 116}, "percent_of_heat_by_frequency_cm-1": {"0 to 40": 38, "40 to 60": 24, "60 to 80": 18, "80 to 100": 7, "100 to 120": 4, "120 to 140": 2, "140 to 160": 2, "160 to 180": 1, "over 180": 5}, "percent_of_heat_by_branch": {"1": 18, "2": 30, "3": 15, "4": 7, "5": 9, "6": 2, "7 to 84": 20}, "modes_that_carry_the_most_heat": [{"branch": 2, "at": "q = (0, 1/7, 1/9)", "equivalent_wavevectors": 4, "frequency_cm-1": 30, "speed_km_per_s": 3.2, "lifetime_ps": 22, "percent_of_heat": 5.7}, {"branch": 3, "at": "q = (0, 1/7, 0)", "equivalent_wavevectors": 2, "frequency_cm-1": 34, "speed_km_per_s": 5.1, "lifetime_ps": 13, "percent_of_heat": 4.8}, {"branch": 2, "at": "q = (1/3, 0, 1/9)", "equivalent_wavevectors": 4, "frequency_cm-1": 34, "speed_km_per_s": 3.0, "lifetime_ps": 14, "percent_of_heat": 4.4}, {"branch": 3, "at": "q = (0, 0, 1/9)", "equivalent_wavevectors": 2, "frequency_cm-1": 38, "speed_km_per_s": 6.1, "lifetime_ps": 7.6, "percent_of_heat": 3.7}, {"branch": 3, "at": "q = (0, 1/7, 1/9)", "equivalent_wavevectors": 4, "frequency_cm-1": 48, "speed_km_per_s": 5.2, "lifetime_ps": 4.0, "percent_of_heat": 2.7}, {"branch": 2, "at": "q = (1/3, 1/7, 1/9)", "equivalent_wavevectors": 8, "frequency_cm-1": 38, "speed_km_per_s": 2.9, "lifetime_ps": 5.4, "percent_of_heat": 2.5}, {"branch": 1, "at": "q = (1/3, 1/7, 1/9)", "equivalent_wavevectors": 8, "frequency_cm-1": 35, "speed_km_per_s": 2.7, "lifetime_ps": 6.0, "percent_of_heat": 2.4}, {"branch": 5, "at": "q = (1/3, 1/7, 1/9)", "equivalent_wavevectors": 8, "frequency_cm-1": 64, "speed_km_per_s": 4.5, "lifetime_ps": 2.1, "percent_of_heat": 2.3}], "heat_capacity_weighted_anharmonic_linewidth_percent_of_frequency": 6.3, "cubic_forces_at_classical_thermal_displacements_percent_of_harmonic": 27, "four_phonon_percent_of_heat_carrying_phonons_scattering": 14, "tunnelling_percent_of_conductivity": 27}, "ground_state": {"method": "r²SCAN", "program": "dft", "energy_above_hull_meV_per_atom": 42, "magnetic_order": "antiferromagnetic"}, "notes_on_the_results": {"notes": ["The conductivity would be 12% higher without four-phonon scattering, and unchanged in the relaxation-time approximation.", "Our own correction for the longest sound waves, which phono3py's mesh samples poorly, gives 12% of the conductivity.", "The grains' walls are taken to scatter every phonon. The conductivity in grains includes 0.34 W/(m K) of tunnelling, which was calculated again with the walls' scattering added to the modes' widths. The values by axis within one grain include tunnelling.", "Tunnelling isn't calculated again for the mean values without four-phonon scattering and with one isotope of each element, but is held at 0.34 W/(m K).", "By the fitted force constants, the lowest optical mode at Γ is 54 cm⁻¹, moving the atoms mostly along b, with 39% of its kinetic energy on Fe (25% on Fe1 and 13% on Fe2), 34% on S (17% on S3) and 28% on Ge; and the lowest mode of the waves that double the cell, at q = (1/2, 0, 0), is 34 cm⁻¹, moving the atoms mostly along b, with 39% of its kinetic energy on S (20% on S3), 37% on Fe (19% on Fe2 and 18% on Fe1) and 24% on Ge. Under 40 cm⁻¹ the fit can be off by tens of cm⁻¹, and can hide a weak instability. A mode can be low because its atoms are heavy, so these shares needn't show which atom is held most loosely.", "At 600 K its phonons are strongly damped. Heat then also shifts their frequencies, which is left out, and can change the value by a third or more.", "A separate calculation of its harmonic spectrum, by frozen waves, found no imaginary mode at its own wavevectors.", "The remaining notes are on the crystal's structure and ground state.", "The crystal lies 42 meV per atom above another structure of this formula, one from our own calculations in space group P-42m."]}, "run_times": {"this_property": ["Drawing of randomly displaced supercells: 2 s on 4 vCPUs (AMD EPYC).", "r²SCAN single point, 54 runs (spin-polarised): from 3.4 min (84 atoms, 12 k-points) to 35 min (140 atoms, 16 k-points) on 16 vCPUs (AMD EPYC), summing to 11 h.", "PBEsol+U single point, 2 runs (28 atoms, 16 k-points, spin-polarised): 38 to 43 s each on 4 vCPUs (AMD EPYC).", "PBEsol+U single point (28 atoms, 80 k-points, spin-polarised): 54 s on 16 vCPUs (AMD EPYC).", "PBEsol+U search for the lowest filling of the orbitals (28 atoms, 6 k-points, spin-polarised, light settings): 85 s on 4 vCPUs (AMD EPYC).", "PBEsol+U relaxation (28 atoms, 16 k-points, spin-polarised, 5 steps): 23 s on 16 vCPUs (AMD EPYC).", "PBEsol+U single point with band energies, 2 runs (28 atoms, 80 k-points, spin-polarised): 30 s (bands at 26 k-points) and 61 s (bands at 80 k-points) on 16 vCPUs (AMD EPYC).", "PBEsol+U DFPT permittivity and Born charges with their ground state (28 atoms, 48 k-points, 320-point k-mesh for the field's response in a reduced basis, spin-polarised): 14 min on 32 vCPUs (AMD EPYC).", "phono3py and FourPhonon, phonon Boltzmann transport with three-phonon scattering and randomly sampled four-phonon processes, after a fit of force constants to given forces (28 atoms, 189 three-phonon q-points): 6.0 min on 16 vCPUs (AMD EPYC).", "Together these used 181 vCPU-hours."]}}